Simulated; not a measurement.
{"formula": "NaTl2CeI6", "space_group": "R3", "property": "band gap", "method": {"name": "HSE06, without phonons or spin–orbit coupling", "program": "dft", "known_error": "We have no test on such magnets, and in our tests on 44 magnetic insulators of 3d metals HSE06 missed the measured gap by 0.7 eV on average."}, "notes": ["The least direct gap is taken within one spin.", "Spin–orbit coupling, which is left out, may narrow this gap.", "In our tests on 202 insulators with thallium, it took 0.15 eV off the gap in the median, and up to 1.0.", "Coordinates of k are in the reciprocal axes of the conventional cell.", "The remaining notes are on the crystal's structure and ground state.", "r²SCAN+U can choose the wrong magnetic order, or give one to a crystal that really has none."], "caution": "The crystal's structure or ground state is in some doubt; see the notes after the results.", "values": {"band_gap_eV": 3.88, "gap_type": "between opposite spins", "valence_top_at": "Γ", "conduction_bottom_at": "zone-boundary point k = (0.5, 0, 0.5)", "least_direct_gap_eV": 3.96, "least_direct_gap_at": "Γ", "band_gap_with_spin_orbit_eV": null, "sizes_of_the_largest_moments_within_atomic_spheres_μB": {"Ce": 1.01}}, "structure": {"cell": {"a": 8.524, "c": 21.623}, "sites": [["Na", "3a", 0, 0, 0], ["Tl", "3a", 0, 0, 0.2043], ["Tl", "3a", 0, 0, 0.7098], ["Ce", "3a", 0, 0, 0.5041], ["I", "9b", 0.004, 0.3987, 0.7587], ["I", "9b", 0.0182, 0.6201, 0.2598]], "relaxed_in": "r²SCAN+U (U = 1 eV on Ce)", "starting_structure": "a calculated one from the Alexandria database"}, "ground_state": {"method": "r²SCAN+U", "program": "dft", "energy_above_hull_meV_per_atom": 31, "band_gap_eV": 2.1, "band_gap_with_spin_orbit_eV": 2.03, "magnetic_order": "ferromagnetic", "kind_of_order_is_decided_in_this_method": false}, "notes_on_the_results": {"notes": ["The valence top is in the minority spin, and the conduction bottom in the other.", "HSE06 with spin–orbit coupling isn't set up here for magnets. The change that the coupling makes in r²SCAN+U would leave a gap of 3.81 eV, but what it does to this partly filled shell there needn't hold in HSE06.", "The remaining notes are on the crystal's structure and ground state.", "The magnetic order is undecided, since the lowest states are too close to rank with confidence. The spins lie 8.5 Å or more apart and hardly couple, so they would be paramagnetic at all but the lowest temperatures."]}, "run_times": {"this_property": ["HSE06 single point with band energies (10 atoms, 16 k-points, bands at 3 k-points, spin-polarised): 7.5 min on 16 vCPUs (Intel Xeon)."]}}